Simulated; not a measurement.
{"material": "Ti₅Ge₃ on β-Ga₂O₃(001)", "family": "contacts to zinc oxide and gallium oxide", "design": {"semiconductor": "beta-Ga2O3", "face": "(001)", "contact": "Ti5Ge3"}, "name": "Ti₅Ge₃ on β-Ga₂O₃(001)", "semiconductor": "beta-Ga2O3", "semiconductor_face": "(001)", "contact": "Ti5Ge3", "contact_structure": "Mn₅Si₃ type", "contact_space_group": "P6_3/mcm", "spin": "none, so any magnetic order is left out", "terminating_element": null, "segregated_element": null, "method": "Periodic cells of alternating semiconductor and contact, each with two interfaces and its own orientation of the contact, which takes the strain. The learned potential PET-MAD chose each cell's endings and arrangement. The DFT code then relaxed all but the semiconductor's middle in r²SCAN (PAW, 480 eV). A barrier joins r²SCAN's Fermi level to the bulk's HSE06 band edges through the electrostatic potential in that middle. It and the interface energy are means of the cell's two interfaces. The interface energy is against the bulk semiconductor and the strained contact, whose strain energy is the learned potential's, at the chemical potentials given, which are in the middle of any range that is left free, and against the pure element for any added atoms. That with no reservoir has each cell at the potentials that favour it least, of those that the two crystals allow. A relaxation has settled once its forces are under 0.12 eV/Å and the next step promises under 0.03 eV, or once they are under 0.35 eV/Å and two steps have gained under 0.03 eV.", "check_against_measurements": {"summary": "This method failed its comparison with measurements on such contacts. Against published electron barriers of 28 contacts on ZnO and β-Ga₂O₃, it was 0.57 eV off (root mean square), and 0.28 eV too low on average. The difference between two contacts was 0.75 eV off, which is worse than the 0.25 eV of predicting none, as it makes barriers vary with the metal far more than measured ones do. Compounds and interface energies are unchecked. That comparison came before the search was made to favour stoichiometric faces, and a rerun of most of its cases was still worse than predicting none. The calculated gaps of ZnO and β-Ga₂O₃ are only 2.50 and 4.19 eV, against a measured 3.35 (as quoted in Allen's thesis, University of Canterbury, 2008) and 4.88 (as quoted by Mock et al., Physical Review B 96, 245205, 2017), so hole barriers are probably too low. So these values are this method's, and aren't known to be a real contact's.", "properties": {}}, "notes": ["every interface is clean and at 0 K; the search lets the outer 3 to 4 Å of each crystal mix, which for a reactive metal can take up most or all of the contact, as that may be only 11 Å thick", "the search is short and can miss the lowest arrangement, and the barriers have no image lowering or band bending", "the k-mesh is shifted to leave out the zone's centre, so states at a band's very edge aren't sampled; a negative barrier means that the Fermi level lies in the band, and its size is rough", "in choosing the cells, any more or less O than a stoichiometric face has was priced at whichever end of the semiconductor's range of chemical potentials favours it least"], "caution": "Some of these results are doubtful; see the notes after them.", "electron_barrier_eV": -0.04, "hole_barrier_eV": 4.22, "hse06_band_gap_eV": 4.19, "interface_energy_J_per_m2": -1.58, "interface_energy_with_no_reservoir_J_per_m2": 0.79, "values_are": "means over the cells", "cells_without_a_result": 0, "barrier_standard_error_eV": 0.27, "barrier_standard_error_is": "from the 0.27 eV by which such a contact's cells usually scatter", "chemical_potentials_against_the_elements_eV": {"Ga": -2.61, "O": -1.74, "Ti": -0.61, "Ge": -1.01}, "cells": [{"contact_face": "(10-10)", "contact_strains_percent": [1.6, -6.6], "area_angstrom2": 74.5, "formula": "Ga63Ge24O104Ti49", "electron_barrier_eV": -0.04, "hole_barrier_eV": 4.22, "interface_energy_J_per_m2": -1.58, "rough_electron_barriers_at_the_semiconductors_upper_and_lower_faces_from_the_field_in_its_middle_eV": [0.15, -0.23], "k_mesh": [4, 4, 1], "largest_force_eV_per_angstrom": 0.118, "relaxation_settled": true, "thickest_mixed_layer_angstrom": 2.4, "contact_atoms": 73, "contact_atoms_over_3.6_angstrom_from_the_semiconductors": 37, "structure_from_the_learned_potential": {"lattice_angstrom": [[4.557, 6.128, 0.0], [-7.596, 6.128, 0.0], [-2.799, -1.488, 38.858]], "species": ["Ti", "Ti", "Ge", "Ge", "Ti", "Ti", "Ge", "O", "Ge", "Ti", "Ti", "Ti", "Ti", "O", "Ti", "Ti", "Ti", "Ti", "O", "O", "O", "O", "O", "O", "O", "O", "Ga", "O", "Ga", "Ga", "Ga", "Ga", "Ga", "Ga", "O", "O", "O", "O", "O", "O", "O", "O", "Ga", "Ga", "Ga", "Ga", "O", "O", "O", "O", "Ga", "Ga", "Ga", "Ga", "O", "O", "O", "O", "O", "O", "O", "O", "Ga", "Ga", "Ga", "Ga", "O", "O", "O", "O", "Ga", "Ga", "Ga", "Ga", "O", "O", "O", "O", "O", "O", "O", "O", "Ga", "Ga", "Ga", "Ga", "O", "O", "O", "O", "Ga", "Ga", "Ga", "Ga", "O", "O", "O", "O", "O", "O", "O", "O", "Ga", "Ga", "Ga", "Ga", "O", "O", "O", "O", "Ga", "Ga", "Ga", "Ga", "O", "O", "O", "O", "O", "O", "O", "O", "Ga", "Ga", "Ga", "Ga", "O", "O", "O", "O", "Ga", "Ga", "Ga", "Ga", "O", "O", "O", "O", "O", "O", "O", "O", "Ga", "Ga", "Ga", "Ga", "O", "O", "O", "O", "Ga", "Ga", "Ga", "Ga", "O", "O", "O", "O", "O", "O", "O", "O", "Ga", "Ga", "Ga", "Ga", "O", "O", "Ga", "O", "O", "Ga", "Ga", "Ga", "O", "O", "O", "Ti", "O", "O", "O", "Ti", "O", "O", "O", "Ti", "Ti", "Ti", "Ti", "Ti", "Ti", "Ti", "Ge", "Ge", "Ge", "Ge", "Ge", "Ge", "Ge", "Ge", "Ti", "Ti", "Ti", "Ti", "Ti", "Ti", "Ti", "Ti", "Ti", "Ti", "Ge", "Ge", "Ti", "Ti", "Ge", "Ge", "Ti", "Ti", "Ti", "Ti", "Ti", "Ti", "Ti", "Ti", "Ge", "Ge", "Ge", "Ge", "Ge", "Ge", "Ge", "Ge", "Ti", "Ti", "Ti", "Ti", "Ti", "Ti", "Ti", "Ti"], "cartesian_positions_angstrom": [[0.299, 1.144, -14.261], [-3.901, 3.65, -14.266], [-1.003, 3.684, -14.225], [1.858, 3.41, -14.212], [0.9, 6.104, -14.21], [-3.031, 9.143, -14.181], [-4.636, 6.609, -14.0], [2.921, 6.555, -14.017], [-1.574, 6.986, -13.86], [3.103, 5.038, -12.546], [-5.976, 4.902, -12.478], [-1.834, 1.842, -12.437], [-2.748, 5.053, -12.449], [-4.331, 3.808, -12.256], [-5.628, 8.008, -12.026], [0.25, 4.688, -12.032], [-0.011, 7.94, -11.9], [-2.851, 7.966, -11.611], [-1.477, 3.828, -11.54], [1.836, 3.875, -11.365], [3.14, 6.292, -10.982], [-6.048, 6.206, -10.933], [-3.057, 6.083, -10.8], [0.075, 6.127, -10.751], [1.572, 8.244, -10.367], [-4.5, 8.127, -10.208], [-1.712, 9.641, -9.926], [0.114, 2.292, -9.874], [-1.577, 3.199, -9.791], [0.03, 0.349, -9.648], [1.797, 3.142, -9.581], [1.568, 6.526, -9.552], [-4.562, 6.303, -9.544], [-1.511, 6.696, -9.505], [-4.839, 4.516, -8.955], [-3.013, 10.816, -8.88], [-1.516, 4.713, -8.772], [1.561, 4.729, -8.744], [3.054, 6.78, -8.225], [-6.065, 6.752, -8.181], [0.04, 6.757, -8.163], [-3.116, 6.639, -8.147], [3.077, 4.888, -7.419], [-1.534, 10.986, -7.431], [0.017, 4.902, -7.364], [-2.996, 4.836, -7.37], [-4.62, 9.036, -7.36], [-3.012, 2.914, -7.304], [-1.584, 9.001, -7.296], [-0.002, 2.952, -7.166], [-3.104, 8.04, -6.868], [-0.013, 8.118, -6.854], [-1.512, 1.93, -6.816], [-6.108, 8.036, -6.807], [-3.033, 11.331, -6.278], [-4.557, 5.116, -6.302], [1.556, 5.236, -6.258], [-1.505, 5.248, -6.248], [0.0, 7.669, -5.089], [-1.519, 1.488, -5.064], [-3.065, 7.644, -5.093], [-6.073, 7.599, -5.058], [-3.038, 10.878, -4.484], [-4.557, 4.751, -4.484], [1.519, 4.751, -4.484], [-1.519, 4.751, -4.484], [0.0, 3.757, -4.196], [-4.557, 9.885, -4.196], [-3.038, 3.757, -4.196], [-1.519, 9.885, -4.196], [0.0, 1.848, -3.866], [-4.557, 7.976, -3.866], [1.519, 7.976, -3.866], [-1.519, 7.976, -3.866], [-3.038, 12.213, -3.178], [-4.557, 6.085, -3.178], [1.519, 6.085, -3.178], [-1.519, 6.085, -3.178], [0.0, 8.141, -2.462], [-1.519, 2.013, -2.462], [-3.038, 8.141, -2.462], [-6.076, 8.141, -2.462], [0.0, 6.251, -1.775], [3.038, 6.251, -1.775], [-3.038, 6.251, -1.775], [-6.076, 6.251, -1.775], [0.0, 4.341, -1.445], [3.038, 4.341, -1.445], [-3.038, 4.341, -1.445], [-1.519, 10.469, -1.445], [0.0, 9.476, -1.156], [-1.519, 3.348, -1.156], [-3.038, 9.476, -1.156], [1.519, 3.348, -1.156], [0.0, 0.476, -0.616], [-4.557, 6.604, -0.616], [1.519, 6.604, -0.616], [-1.519, 6.604, -0.616], [0.0, 9.008, 0.616], [-1.519, 2.88, 0.616], [-3.038, 9.008, 0.616], [1.519, 2.88, 0.616], [0.0, 0.008, 1.156], [-4.557, 6.136, 1.156], [1.519, 6.136, 1.156], [-1.519, 6.136, 1.156], [0.0, 5.143, 1.445], [3.038, 5.143, 1.445], [-3.038, 5.143, 1.445], [-6.076, 5.143, 1.445], [0.0, 3.233, 1.775], [-4.557, 9.361, 1.775], [-3.038, 3.233, 1.775], [-1.519, 9.361, 1.775], [0.0, 1.343, 2.462], [-4.557, 7.471, 2.462], [1.519, 7.471, 2.462], [-1.519, 7.471, 2.462], [0.0, 9.527, 3.178], [-1.519, 3.399, 3.178], [-3.038, 9.527, 3.178], [1.519, 3.399, 3.178], [0.0, 7.636, 3.866], [-1.519, 1.509, 3.866], [-3.038, 7.636, 3.866], [-6.076, 7.636, 3.866], [0.0, 5.727, 4.196], [3.038, 5.727, 4.196], [-3.038, 5.727, 4.196], [-6.076, 5.727, 4.196], [-4.557, 4.734, 4.484], [-1.519, 4.734, 4.484], [-3.038, 10.861, 4.484], [1.519, 4.734, 4.484], [-0.0, 1.857, 5.044], [-4.564, 8.023, 5.053], [1.527, 8.0, 5.046], [-1.522, 8.035, 5.025], [-4.541, 4.273, 6.287], [-1.52, 4.267, 6.273], [-3.051, 10.447, 6.306], [1.507, 4.315, 6.301], [0.008, 1.348, 6.773], [-1.52, 7.548, 6.763], [1.523, 7.51, 6.786], [-4.562, 7.562, 6.809], [-0.006, 6.564, 7.124], [-3.046, 6.59, 7.134], [-6.059, 6.558, 7.201], [3.034, 6.552, 7.245], [-1.518, 10.773, 7.418], [-3.015, 4.678, 7.413], [3.013, 4.644, 7.441], [-0.038, 4.643, 7.442], [0.018, 2.666, 8.095], [-1.547, 8.859, 8.115], [-2.983, 2.714, 8.144], [-4.594, 8.896, 8.169], [-1.588, 4.952, 8.785], [-4.619, 4.826, 8.82], [1.377, 4.696, 8.925], [-3.046, 10.929, 8.938], [0.025, 9.017, 9.311], [-1.418, 2.606, 9.463], [1.541, 2.848, 9.5], [-3.108, 9.118, 9.607], [-0.029, 7.162, 9.839], [-3.3, 7.24, 9.898], [-1.682, 6.4, 9.906], [-6.25, 7.158, 10.13], [2.811, 6.828, 10.18], [-4.726, 6.084, 10.188], [1.238, 5.91, 10.342], [-3.169, 12.137, 10.37], [-1.461, 9.273, 10.684], [-3.299, 3.537, 10.764], [-4.594, 9.5, 10.877], [-1.592, 3.968, 11.591], [0.303, 4.91, 11.667], [-1.948, 5.971, 11.745], [-4.723, 5.371, 11.944], [-0.205, 9.442, 12.019], [-3.022, 11.526, 12.131], [-0.917, 2.268, 12.441], [0.674, 7.77, 12.443], [-4.141, 9.817, 12.791], [-0.467, 6.356, 13.132], [-3.4, 6.501, 13.114], [0.442, 3.583, 13.287], [-6.038, 5.142, 13.529], [-0.376, 0.65, 13.628], [-2.481, 2.055, 13.698], [-1.962, 8.646, 13.932], [-5.564, 7.791, 13.959], [1.964, 5.515, 14.15], [-2.05, 4.514, 14.267], [-3.324, 10.822, 15.414], [-4.266, 5.494, 15.462], [-0.491, 2.478, 15.592], [0.43, 7.676, 15.632], [-1.916, 6.625, 15.792], [0.015, 5.076, 15.87], [-3.771, 8.171, 15.834], [1.925, 3.546, 15.88], [-6.468, 6.653, 16.401], [-2.759, 3.496, 16.621], [-1.135, 9.661, 16.407], [2.721, 6.622, 16.513], [-3.502, 10.475, 18.032], [0.231, 7.347, 18.141], [-5.242, 8.262, 18.05], [-1.47, 5.206, 18.064], [-4.074, 5.852, 18.046], [-0.226, 2.814, 18.12], [-2.339, 8.034, 18.035], [1.487, 4.982, 18.077], [-6.483, 6.651, 19.672], [-2.679, 3.563, 19.702], [-1.088, 9.683, 19.619], [2.711, 6.645, 19.69], [-3.791, 8.161, 20.232], [0.019, 5.101, 20.261], [1.924, 3.57, 20.254], [-1.897, 6.621, 20.246], [-3.298, 10.792, 20.658], [0.434, 7.74, 20.684], [-4.268, 5.524, 20.628], [-0.421, 2.473, 20.698], [-5.643, 7.768, 22.078], [-1.832, 4.65, 22.052], [-1.924, 8.605, 22.023], [1.89, 5.533, 22.045], [-0.339, 0.468, 22.538], [-4.185, 3.636, 22.548], [-6.02, 5.12, 22.64], [-2.299, 2.043, 22.457], [-4.17, 9.701, 23.042], [-0.36, 6.554, 23.082], [-3.391, 6.642, 22.91], [0.426, 3.619, 23.15]]}, "structure_relaxed_in_r2scan": {"lattice_angstrom": [[4.557, 6.128, 0.0], [-7.596, 6.128, 0.0], [-2.776, -1.565, 38.867]], "species": ["Ti", "Ti", "Ge", "Ge", "Ti", "Ti", "Ge", "O", "Ge", "Ti", "Ti", "Ti", "Ti", "O", "Ti", "Ti", "Ti", "Ti", "O", "O", "O", "O", "O", "O", "O", "O", "Ga", "O", "Ga", "Ga", "Ga", "Ga", "Ga", "Ga", "O", "O", "O", "O", "O", "O", "O", "O", "Ga", "Ga", "Ga", "Ga", "O", "O", "O", "O", "Ga", "Ga", "Ga", "Ga", "O", "O", "O", "O", "O", "O", "O", "O", "Ga", "Ga", "Ga", "Ga", "O", "O", "O", "O", "Ga", "Ga", "Ga", "Ga", "O", "O", "O", "O", "O", "O", "O", "O", "Ga", "Ga", "Ga", "Ga", "O", "O", "O", "O", "Ga", "Ga", "Ga", "Ga", "O", "O", "O", "O", "O", "O", "O", "O", "Ga", "Ga", "Ga", "Ga", "O", "O", "O", "O", "Ga", "Ga", "Ga", "Ga", "O", "O", "O", "O", "O", "O", "O", "O", "Ga", "Ga", "Ga", "Ga", "O", "O", "O", "O", "Ga", "Ga", "Ga", "Ga", "O", "O", "O", "O", "O", "O", "O", "O", "Ga", "Ga", "Ga", "Ga", "O", "O", "O", "O", "Ga", "Ga", "Ga", "Ga", "O", "O", "O", "O", "O", "O", "O", "O", "Ga", "Ga", "Ga", "Ga", "O", "O", "Ga", "O", "O", "Ga", "Ga", "Ga", "O", "O", "O", "Ti", "O", "O", "O", "Ti", "O", "O", "O", "Ti", "Ti", "Ti", "Ti", "Ti", "Ti", "Ti", "Ge", "Ge", "Ge", "Ge", "Ge", "Ge", "Ge", "Ge", "Ti", "Ti", "Ti", "Ti", "Ti", "Ti", "Ti", "Ti", "Ti", "Ti", "Ge", "Ge", "Ti", "Ti", "Ge", "Ge", "Ti", "Ti", "Ti", "Ti", "Ti", "Ti", "Ti", "Ti", "Ge", "Ge", "Ge", "Ge", "Ge", "Ge", "Ge", "Ge", "Ti", "Ti", "Ti", "Ti", "Ti", "Ti", "Ti", "Ti"], "cartesian_positions_angstrom": [[0.283, 1.308, -14.26], [-3.904, 3.733, -14.292], [-1.088, 3.792, -14.29], [1.865, 3.495, -14.213], [0.91, 6.218, -14.213], [-3.038, 9.195, -14.191], [-4.638, 6.663, -13.965], [2.919, 6.653, -14.102], [-1.615, 7.017, -13.841], [3.147, 5.126, -12.57], [-6.016, 4.816, -12.447], [-1.835, 1.92, -12.522], [-2.731, 5.047, -12.463], [-4.345, 3.803, -12.306], [-5.73, 7.979, -12.016], [0.262, 4.733, -12.139], [0.034, 7.919, -11.936], [-2.877, 7.946, -11.655], [-1.427, 3.881, -11.534], [1.827, 3.911, -11.416], [3.156, 6.229, -10.883], [-6.074, 6.201, -10.918], [-3.064, 6.054, -10.762], [0.075, 6.156, -10.745], [1.617, 8.256, -10.414], [-4.531, 8.143, -10.233], [-1.716, 9.631, -9.959], [0.137, 2.294, -9.887], [-1.543, 3.213, -9.832], [0.043, 0.345, -9.625], [1.79, 3.204, -9.672], [1.608, 6.515, -9.611], [-4.556, 6.313, -9.557], [-1.506, 6.758, -9.553], [-4.829, 4.527, -8.916], [-3.002, 10.806, -8.82], [-1.511, 4.668, -8.731], [1.573, 4.722, -8.726], [3.057, 6.784, -8.191], [-6.066, 6.754, -8.153], [0.04, 6.75, -8.139], [-3.128, 6.639, -8.117], [3.089, 4.888, -7.418], [-1.532, 10.988, -7.424], [0.008, 4.912, -7.381], [-3.009, 4.833, -7.394], [-4.597, 9.045, -7.261], [-3.023, 2.917, -7.218], [-1.573, 9.015, -7.174], [0.003, 2.958, -7.109], [-3.091, 8.027, -6.857], [-0.012, 8.094, -6.845], [-1.51, 1.936, -6.813], [-6.098, 8.046, -6.808], [-3.032, 11.36, -6.248], [-4.557, 5.142, -6.275], [1.553, 5.235, -6.243], [-1.515, 5.247, -6.232], [0.003, 7.66, -5.051], [-1.518, 1.503, -5.037], [-3.059, 7.642, -5.052], [-6.073, 7.618, -5.034], [-3.038, 10.878, -4.484], [-4.557, 4.751, -4.484], [1.519, 4.751, -4.484], [-1.519, 4.751, -4.484], [0.0, 3.757, -4.196], [-4.557, 9.885, -4.196], [-3.038, 3.757, -4.196], [-1.519, 9.885, -4.196], [0.0, 1.848, -3.866], [-4.557, 7.976, -3.866], [1.519, 7.976, -3.866], [-1.519, 7.976, -3.866], [-3.038, 12.213, -3.178], [-4.557, 6.085, -3.178], [1.519, 6.085, -3.178], [-1.519, 6.085, -3.178], [0.0, 8.141, -2.462], [-1.519, 2.013, -2.462], [-3.038, 8.141, -2.462], [-6.076, 8.141, -2.462], [0.0, 6.251, -1.775], [3.038, 6.251, -1.775], [-3.038, 6.251, -1.775], [-6.076, 6.251, -1.775], [0.0, 4.341, -1.445], [3.038, 4.341, -1.445], [-3.038, 4.341, -1.445], [-1.519, 10.469, -1.445], [0.0, 9.476, -1.156], [-1.519, 3.348, -1.156], [-3.038, 9.476, -1.156], [1.519, 3.348, -1.156], [0.0, 0.476, -0.616], [-4.557, 6.604, -0.616], [1.519, 6.604, -0.616], [-1.519, 6.604, -0.616], [0.0, 9.008, 0.616], [-1.519, 2.88, 0.616], [-3.038, 9.008, 0.616], [1.519, 2.88, 0.616], [0.0, 0.008, 1.156], [-4.557, 6.136, 1.156], [1.519, 6.136, 1.156], [-1.519, 6.136, 1.156], [0.0, 5.143, 1.445], [3.038, 5.143, 1.445], [-3.038, 5.143, 1.445], [-6.076, 5.143, 1.445], [0.0, 3.233, 1.775], [-4.557, 9.361, 1.775], [-3.038, 3.233, 1.775], [-1.519, 9.361, 1.775], [0.0, 1.343, 2.462], [-4.557, 7.471, 2.462], [1.519, 7.471, 2.462], [-1.519, 7.471, 2.462], [0.0, 9.527, 3.178], [-1.519, 3.399, 3.178], [-3.038, 9.527, 3.178], [1.519, 3.399, 3.178], [0.0, 7.636, 3.866], [-1.519, 1.509, 3.866], [-3.038, 7.636, 3.866], [-6.076, 7.636, 3.866], [0.0, 5.727, 4.196], [3.038, 5.727, 4.196], [-3.038, 5.727, 4.196], [-6.076, 5.727, 4.196], [-4.557, 4.734, 4.484], [-1.519, 4.734, 4.484], [-3.038, 10.861, 4.484], [1.519, 4.734, 4.484], [-0.002, 1.844, 5.019], [-4.565, 8.01, 5.026], [1.527, 7.984, 5.024], [-1.519, 8.018, 4.999], [-4.544, 4.272, 6.259], [-1.524, 4.252, 6.248], [-3.054, 10.44, 6.279], [1.51, 4.309, 6.281], [0.006, 1.368, 6.781], [-1.516, 7.542, 6.762], [1.519, 7.516, 6.793], [-4.563, 7.565, 6.81], [-0.003, 6.543, 7.05], [-3.047, 6.578, 7.047], [-6.064, 6.55, 7.128], [3.033, 6.544, 7.181], [-1.522, 10.762, 7.421], [-3.027, 4.674, 7.414], [3.019, 4.638, 7.451], [-0.04, 4.631, 7.454], [0.006, 2.687, 8.085], [-1.517, 8.865, 8.061], [-2.999, 2.719, 8.117], [-4.59, 8.897, 8.132], [-1.588, 4.96, 8.732], [-4.613, 4.842, 8.783], [1.39, 4.705, 8.901], [-3.046, 10.934, 8.888], [0.004, 9.008, 9.334], [-1.45, 2.642, 9.46], [1.612, 2.871, 9.52], [-3.092, 9.133, 9.676], [-0.033, 7.126, 9.789], [-3.287, 7.233, 9.82], [-1.681, 6.371, 9.925], [-6.237, 7.173, 10.055], [2.806, 6.852, 10.13], [-4.711, 6.094, 10.18], [1.244, 5.905, 10.365], [-3.167, 12.171, 10.325], [-1.447, 9.276, 10.64], [-3.299, 3.495, 10.704], [-4.588, 9.512, 10.836], [-1.67, 3.924, 11.651], [0.337, 4.874, 11.674], [-1.962, 5.933, 11.733], [-4.717, 5.377, 11.909], [-0.185, 9.41, 12.082], [-3.008, 11.558, 12.074], [-0.897, 2.273, 12.444], [0.661, 7.718, 12.425], [-4.08, 9.913, 12.884], [-0.487, 6.328, 13.148], [-3.444, 6.443, 13.154], [0.42, 3.589, 13.326], [-6.05, 5.1, 13.496], [-0.383, 0.645, 13.609], [-2.507, 2.078, 13.681], [-1.962, 8.613, 13.946], [-5.569, 7.787, 13.961], [1.975, 5.551, 14.188], [-1.998, 4.507, 14.303], [-3.322, 10.83, 15.412], [-4.273, 5.474, 15.468], [-0.496, 2.485, 15.599], [0.426, 7.689, 15.648], [-1.923, 6.614, 15.791], [0.054, 5.094, 15.916], [-3.773, 8.173, 15.829], [1.932, 3.545, 15.869], [-6.468, 6.652, 16.43], [-2.749, 3.49, 16.623], [-1.121, 9.679, 16.445], [2.713, 6.64, 16.548], [-3.504, 10.465, 18.031], [0.228, 7.319, 18.142], [-5.246, 8.259, 18.062], [-1.477, 5.194, 18.075], [-4.067, 5.852, 18.039], [-0.22, 2.81, 18.118], [-2.328, 8.03, 18.044], [1.505, 4.965, 18.102], [-6.489, 6.632, 19.665], [-2.69, 3.548, 19.697], [-1.087, 9.668, 19.644], [2.72, 6.638, 19.695], [-3.793, 8.151, 20.23], [0.016, 5.083, 20.279], [1.923, 3.555, 20.274], [-1.898, 6.607, 20.254], [-3.299, 10.778, 20.658], [0.451, 7.715, 20.678], [-4.275, 5.53, 20.616], [-0.43, 2.465, 20.693], [-5.628, 7.747, 22.076], [-1.846, 4.624, 22.035], [-1.937, 8.589, 22.018], [1.903, 5.529, 22.047], [-0.315, 0.458, 22.526], [-4.2, 3.615, 22.452], [-6.031, 5.11, 22.654], [-2.291, 2.028, 22.492], [-4.169, 9.691, 23.066], [-0.372, 6.537, 23.028], [-3.407, 6.616, 22.934], [0.453, 3.606, 23.111]]}}], "notes_on_the_results": {"notes": ["in cell 1 one or more of the contact's atoms have at least four O neighbours, as in their oxide, which the mixed layer's thickness can miss; the barrier is that of this reacted interface", "in cell 1 the two interfaces together hold much more O than the semiconductor's formula gives, as the search could add and remove atoms; a real contact with less O to draw on could have another barrier", "at electron barriers under 0.31 eV the Fermi level is inside r²SCAN's own conduction band, whose electrons may hold the barrier up", "in its cell the two crystals have mixed, so the interface isn't abrupt: the barrier there is that of the mixed layer found, and not of the contact's own crystal and face, and the interface energy includes the heat of that reaction, as far as this thin cell and short search let it go", "the search could add or remove atoms at the chemical potentials given, as if from a reservoir, and the interface energy includes what that gained; had the two crystals been their only source, with pure elements left over, the same cells would give 0.79 J/m², or less if those elements reacted in turn", "the valence edge is the highest level on the k-mesh, without spin–orbit coupling, so the gap and the hole barrier may be a little over this method's converged values"]}, "run_times": ["structure search with the learned potential PET-MAD (240 atoms): 1,626 s on 16 vCPUs (AMD EPYC).", "r²SCAN relaxation (240 atoms): 456 s on 16 vCPUs (AMD EPYC).", "r²SCAN single point (240 atoms): 773 s on 60 vCPUs (AMD EPYC)."]}